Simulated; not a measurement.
{"formula": "NaAlSiO4", "space_group": "P2_13", "property": "orbital make-up of the electronic states", "method": {"name": "r²SCAN, with Löwdin's projections of the states", "program": "our DFT code", "known_error": "In our tests on 61 crystals, our DFT code and VASP agreed within 0.05 eV on a centre and 1 point on a share nine times in ten, but another choice of orbitals often changes a share by 10 to 60% of itself, and typically moves a centre by 0.1 eV, or by 0.3 for an early metal's d and 0.7 for a metal's p."}, "notes": ["Our DFT code projects the states on free atoms' orbitals, made orthogonal by Löwdin's method, and our own script averages over energy, so counts and shares are approximate.", "A shell's centre is the mean energy of the middle 80% of its filled states, over all its element's atoms, and its marks are the means around their 10% and 90% points. Its count includes its share of the bonds, so a formally empty shell has one too.", "What a shell has below the lowest energy that is counted, as in the 2s bands of N, O and F, is left out, so its count can be short.", "Energies are from the valence-band top, and states are counted down to −12 eV. A shell may have gaps between its marks, so its centre is a mean and needn't be a level. Weight in a distant band can pull a mark far out, and the centre too.", "The shares of the highest filled and the lowest empty state are means over any states that are degenerate with them. Those within 0.3 eV can differ, since a flatter band nearby can outweigh that state.", "The remaining notes are on the crystal's structure and ground state.", "A real form can lie above another if it is made at high pressure or temperature. DFT can also misrank two forms, as r²SCAN puts rutile above anatase, and hcp Co above bcc.", "The gap in r²SCAN is typically 20 to 30% too narrow, by our tests."], "caution": "Some of these results are doubtful; see the notes after them.", "values": {"filled_shells": {"Al 3p": {"electrons_per_atom": 0.7, "centre_eV": -3.28, "lower_mark_eV": -5.3, "upper_mark_eV": -1.1}, "Si 3p": {"electrons_per_atom": 0.9, "centre_eV": -3.77, "lower_mark_eV": -5.0, "upper_mark_eV": -1.7}, "O 2p": {"electrons_per_atom": 5.2, "centre_eV": -2.15, "lower_mark_eV": -5.3, "upper_mark_eV": -0.2}}, "shares_within_0.3_eV_of_the_valence_band_top_percent": {"O 2p": 98, "Al 3p": 1, "the rest": 1}, "shares_within_0.3_eV_of_the_conduction_band_bottom_percent": {"O 2p": 2, "Al 3p": 2, "the rest": 96}, "shares_of_the_highest_filled_state_percent": {"O 2p": 98, "the rest": 1}, "shares_of_the_lowest_empty_state_percent": {"the rest": 99}}, "structure": {"cell": {"a": 7.335}, "sites": [["Na", "4a", 0.2732, 0.2732, 0.2732], ["Al", "4a", 0.7843, 0.7843, 0.7843], ["Si", "4a", 0.5226, 0.5226, 0.5226], ["O", "4a", 0.6486, 0.6486, 0.6486], ["O", "12b", 0.0277, 0.372, 0.8343]], "relaxed_in": "r²SCAN", "starting_structure": "a calculated one from the Materials Project"}, "ground_state": {"method": "r²SCAN", "program": "our DFT code", "energy_above_hull_meV_per_atom": 18, "magnetic_order": "none"}, "notes_on_the_results": {"notes": ["The rest of the states lies in shells that aren't named, such as most elements' outer s, or in no orbital, as between the atoms. At the conduction-band bottom it is so large that the named shells are a poor description. Most metals' empty p shells aren't projected on, so their neighbours' counts and shares take in part of that weight.", "The remaining notes are on the crystal's structure and ground state.", "The crystal lies 18 meV per atom above another structure of this formula, a measured one (COD 2100988) in space group Pca2_1."]}, "run_times": {"this_property": ["Our DFT code, r²SCAN single point with density of states (28 atoms, 4×4×4 k-mesh, 8×8×8 k-mesh for the density of states): 21 s on 16 vCPUs (AMD EPYC)."]}}